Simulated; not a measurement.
{"formula": "Ca3Al3SbSi2O14", "space_group": "P321", "property": "elastic stiffness", "method": {"name": "r²SCAN, from the stresses under strains of about 1% with the atoms relaxed, at 0 K", "program": "dft", "known_error": "In our tests of r²SCAN on semiconductors and insulators without moments, the bulk modulus was typically 6% from the measured one (167 crystals), and the shear modulus 4%, mostly too high (57)."}, "notes": ["The constants are the independent ones, in Voigt's notation, with x along a and y in the plane of a and b.", "The first three moduli are a polycrystal's, as Hill's means of Reuss's and Voigt's bounds, and they give the sound speeds and the Debye temperature. The hydrostatic bulk modulus is a single crystal's, in the limit of zero pressure. The minimum conductivity is Cahill's estimate of what vibrations alone would carry in the same solid fully disordered, at high temperature, and isn't the crystal's.", "An elastically stable crystal can still have unstable vibrations.", "The values leave out spin–orbit coupling.", "The remaining notes are on the crystal's structure and ground state.", "The gap in r²SCAN is typically 20 to 30% too narrow, by our tests."], "values": {"bulk_modulus_GPa": 118, "shear_modulus_GPa": 49.8, "young_modulus_GPa": 131, "poisson_ratio": 0.31, "elastically_stable": true, "elastic_constants_GPa": {"C11": 168, "C12": 83.3, "C13": 82.9, "C33": 242, "C44": 50.9, "C14": -1.6}, "density_g_per_cm3": 3.66, "hydrostatic_bulk_modulus_GPa": 116, "bulk_modulus_bounds_GPa": [116, 119], "shear_modulus_bounds_GPa": [49.0, 50.7], "universal_anisotropy_index": 0.19, "bulk_over_shear_modulus": 2.37, "young_moduli_along_x_y_z_GPa": [117, 117, 187], "linear_compressibilities_along_x_y_z_per_TPa": [3.39, 3.39, 1.81], "longitudinal_sound_speed_km_per_s": 7.1, "transverse_sound_speed_km_per_s": 3.69, "mean_sound_speed_km_per_s": 4.13, "debye_temperature_K": 539, "minimum_lattice_thermal_conductivity_W_per_m_K": 1.5}, "structure": {"cell": {"a": 8.019, "c": 4.92}, "sites": [["Ca", "3e", 0.4254, 0, 0], ["Al", "3f", 0.7441, 0, 0.5], ["Sb", "1a", 0, 0, 0], ["Si", "2d", "1/3", "2/3", 0.4586], ["O", "2d", "1/3", "2/3", 0.7836], ["O", "6g", 0.0928, 0.227, 0.7608], ["O", "6g", 0.1562, 0.6849, 0.323]], "relaxed_in": "r²SCAN", "starting_structure": "a calculated one from the Materials Cloud three-dimensional crystals database, as copied in the data set Massive Atomic Diversity"}, "ground_state": {"method": "r²SCAN", "program": "dft", "energy_above_hull_meV_per_atom": 3, "magnetic_order": "none"}, "run_times": {"this_property": ["r²SCAN relaxation in a fixed cell for the elastic constants, 5 runs (23 atoms, 72 k-points): from 27 s (3 steps) to 1.7 min (6 steps) on 4 vCPUs, summing to 4.7 min."]}}